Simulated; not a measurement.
{"formula": "La4NiIr2", "space_group": "C2/m", "property": "electric field gradients and quadrupole couplings", "method": {"name": "r²SCAN", "program": "our DFT code", "known_error": "These runs use's own PAW data, which differ from the ground state's."}, "notes": ["The gradients are for atoms at rest. Vzz is the tensor's principal value of largest size. A coupling is the size of eQVzz/h, for the isotope's tabulated quadrupole moment Q (Stone, IAEA, INDC(NDS)-0833, 2021). A site's number counts its element's sites in the structure's order.", "Spin–orbit coupling is left out, which can move the gradients at and beside Ir. In our tests it moved some heavy elements' by next to nothing, and Bi's in Bi₂Se₃ by over half."], "caution": "Some of these results are doubtful; see the notes after them.", "structure": {"cell": {"a": 13.97, "b": 4.429, "c": 7.543, "beta": 122.38}, "sites": [["La", "4i", 0.1459, 0, 0.5007], ["La", "4i", 0.3833, 0, 0.0716], ["Ni", "2a", 0, 0, 0], ["Ir", "4i", 0.2212, 0, 0.2199]], "relaxed_in": "r²SCAN", "starting_structure": "a calculated one from the Alexandria database"}, "values": {"sites": {"La1": {"Vzz_1e21_V_per_m2": 10.3, "asymmetry": 0.06, "isotope": "139La", "quadrupole_coupling_size_MHz": 51.1, "highest_NQR_line_MHz": 11.0}, "La2": {"Vzz_1e21_V_per_m2": 10.1, "asymmetry": 0.01, "isotope": "139La", "quadrupole_coupling_size_MHz": 50.2, "highest_NQR_line_MHz": 10.8}, "Ni": {"Vzz_1e21_V_per_m2": -7.95, "asymmetry": 0.46, "isotope": "61Ni", "quadrupole_coupling_size_MHz": 31.1, "highest_NQR_line_MHz": 16.1}, "Ir": {"Vzz_1e21_V_per_m2": -26.4, "asymmetry": 0.12, "Vzz_axis": "towards a neighbouring Ni", "isotope": "191Ir", "quadrupole_coupling_size_MHz": 521, "highest_NQR_line_MHz": 261}}}, "ground_state": {"method": "r²SCAN", "program": "our DFT code", "energy_above_hull_meV_per_atom": 31, "magnetic_order": "none"}, "notes_on_the_results": {"notes": ["By Löwdin's projections in our DFT code, Ir's d orbitals hold 8.10 electrons, and dxy + dx²−y² − (dxz + dyz)/2 − dz² is 0.00, with z along the axis of Vzz. These counts move charge from anions to cations, so they compare only between sites with like neighbours, and to about 0.03 electron. A positive imbalance makes Vzz more positive, but uneven p orbitals, which aren't counted, often outweigh it.", "The gradient at Ir is less sure than the known error says.", "The gradient at Ni is less sure than the known error says. In our repeats of gradients over 0.3 × 10²¹ V/m² that passed our other checks, our DFT code's and VASP's sizes differed by over a quarter at 17 of 48 sites of Ni, against 4% of the sites of most other elements.", "At La1, La2 and Ni, a coarser mesh of k-points may change the gradient by up to a quarter, or by 0.04 × 10²¹ V/m² where it is small."]}, "run_times": {"this_property": ["Our DFT code, r²SCAN single point with electric field gradients (7 atoms, 2,100 k-points): 88 s on 16 vCPUs (Intel Xeon).", "Our DFT code, r²SCAN single point with electric field gradients on a coarser k-mesh as a check (7 atoms, 980 k-points): 72 s on 4 vCPUs (Intel Xeon).", "Our DFT code, r²SCAN single point (7 atoms, 525 k-points): 15 s on 16 vCPUs (AMD EPYC).", "Together these used 32 vCPU-minutes."]}}